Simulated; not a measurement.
{"formula": "RaMgBiH", "space_group": "P3m1", "property": "Bader charges", "method": {"name": "r²SCAN+rVV10, with Bader's analysis of the density", "program": "our DFT code", "known_error": "In our tests on over 100 crystals, our DFT code's and VASP's mean charges of an element differed by 0.01 e in the median, and by about 0.3 e at most, in perchlorates, where our DFT code's match a calculation with all the electrons."}, "notes": ["A Bader charge is not an oxidation state: in a salt it's usually smaller, and in an alloy it also counts how the atoms share the space.", "Our own script averages the atoms' charges, and gives any maximum of the density on a bond between two like atoms of a non-metal or metalloid to those atoms.", "The values leave out spin–orbit coupling.", "The remaining notes are on the crystal's structure and ground state.", "Nearly all the compounds of Ra from which the hull is built are copies of like elements' compounds, so a missing competing phase is likelier than usual.", "Without spin–orbit coupling, the gap in r²SCAN+rVV10 of a compound of Pb, Bi or Po can be far wider than the real one, as it is in PbTe and Bi₂Te₃.", "With spin–orbit coupling a gap in r²SCAN+rVV10 is usually too narrow, so it needn't be nearer the real one than the gap without."], "structure": {"cell": {"a": 4.869, "c": 5.452}, "sites": [["Ra", "1a", 0, 0, 0], ["Mg", "1b", "1/3", "2/3", 0.4378], ["Bi", "1c", "2/3", "1/3", 0.5436], ["H", "1b", "1/3", "2/3", 0.0905]], "relaxed_in": "r²SCAN+rVV10", "starting_structure": "a guess, made by putting other elements into another crystal's structure, with its cell estimated from like compounds, by learned potentials and a fit to DFT's volumes"}, "values": {"mean_charges_e": {"Ra": 1.37, "Mg": 1.51, "Bi": -2.07, "H": -0.82}, "mean_basin_volumes_Å3": {"Ra": 33.3, "Mg": 7.9, "Bi": 57.2, "H": 13.7}}, "ground_state": {"method": "r²SCAN+rVV10", "program": "our DFT code", "energy_above_hull_meV_per_atom": 0, "magnetic_order": "none"}, "run_times": {"this_property": ["Our DFT code, r²SCAN+rVV10 single point with Bader charges (4 atoms, 448 k-points): 18 s on 4 vCPUs (Intel Xeon)."]}}